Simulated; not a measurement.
{"formula": "SnN2F4", "space_group": "P-1", "property": "phonon spectrum", "method": {"name": "harmonic phonons by finite displacements in r²SCAN+rVV10", "program": "Our DFT code for the forces and phonopy 4.13 for the interpolation, with our own scripts for the force constants and sums", "known_error": "In our tests of r²SCAN, 11 of 136 crystals with a measured structure had an imaginary mode, and in 7 crystals whose lowest mode was at 20i to 73i cm⁻¹, VASP's lay within 9 cm⁻¹ of it."}, "notes": ["The force constants are from frozen waves at 12 distinct wavevectors, on a superlattice that is at least 10 Å across.", "The LO–TO splitting is from Born charges and ε∞ found by perturbation theory in our DFT code with r²SCAN.", "The zone's boundary is listed only where a wave doubles the cell.", "The dispersion's lines are in the reciprocal axes of the conventional cell, and run from Γ up to the wave that doubles the primitive cell. A point with * is interpolated, which is least sure for the lowest branches, and can make a real mode imaginary. At ζ = 0 the longitudinal modes have their shift for that direction.", "A negative frequency is an imaginary one.", "Wavevectors q are in the reciprocal axes of the conventional cell.", "The values leave out spin–orbit coupling.", "The remaining notes are on the crystal's structure and ground state.", "The gap of a halide in r²SCAN+rVV10 is typically 25 to 35% too narrow, by our tests."], "caution": "Some of these results are doubtful; see the notes after them.", "structure": {"cell": {"a": 3.299, "b": 4.39, "c": 7.619, "alpha": 82.94, "beta": 88.68, "gamma": 89.61}, "sites": [["Sn", "1a", 0, 0, 0], ["N", "2i", 0.449, 0.6195, 0.494], ["F", "2i", 0.0066, 0.3712, 0.8455], ["F", "2i", 0.4919, 0.1358, 0.1343]], "relaxed_in": "r²SCAN+rVV10", "starting_structure": "a calculated one from the Alexandria database"}, "values": {"has_imaginary_modes": true, "most_imaginary_frequency_cm-1": -17, "most_imaginary_at": "q = (1/2, 1/2, 1/2)", "highest_frequency_cm-1": 2413, "optical_frequencies_at_gamma_cm-1": [28, 51, 60, 98, 102, 121, 145, 160, 163, 269, 277, 359, 417, 432, 463, 604, 686, 2412], "frequencies_at_zone_boundary_cm-1": {"q = (1/2, 1/2, 1/2)": [-17, 61, 72, 76, 95, 100, 108, 118, 147, 151, 205, 206, 286, 287, 376, 406, 412, 492, 615, 683, 2412], "q = (1/2, 1/2, 0)": [-15, 71, 72, 75, 85, 97, 105, 128, 143, 151, 204, 206, 286, 287, 376, 406, 412, 492, 615, 683, 2412], "q = (1/2, 0, 0)": [-9, 56, 66, 82, 88, 112, 130, 138, 141, 179, 203, 225, 262, 298, 375, 399, 457, 494, 602, 678, 2413], "q = (1/2, 0, 1/2)": [-5, 59, 64, 81, 88, 113, 130, 132, 145, 179, 203, 225, 262, 296, 375, 399, 457, 493, 602, 678, 2413], "q = (0, 0, 1/2)": [10, 18, 26, 35, 48, 61, 91, 104, 120, 151, 160, 163, 278, 278, 359, 417, 446, 463, 604, 698, 2413], "q = (0, 1/2, 1/2)": [28, 44, 63, 67, 74, 81, 85, 96, 111, 158, 171, 227, 239, 274, 359, 414, 438, 475, 620, 694, 2412], "q = (0, 1/2, 0)": [30, 46, 63, 69, 74, 75, 84, 96, 112, 158, 171, 225, 240, 275, 359, 414, 437, 474, 619, 698, 2412]}, "dispersion_cm-1": {"(ζ, 0, 0)": {"ζ = 0": [0, 0, 0, 28, 52, 60, 98, 102, 121, 145, 160, 225, 269, 277, 359, 431, 463, 508, 604, 686, 2412], "ζ = 1/8*": [14, 23, 34, 52, 69, 82, 96, 106, 129, 141, 161, 232, 267, 273, 365, 423, 462, 510, 604, 685, 2412], "ζ = 1/4*": [15, 35, 57, 60, 92, 94, 116, 133, 139, 152, 160, 254, 261, 264, 379, 404, 458, 508, 604, 682, 2413], "ζ = 3/8*": [-4, 54, 59, 78, 89, 106, 126, 134, 150, 168, 183, 241, 262, 284, 381, 395, 457, 500, 603, 679, 2413], "ζ = 1/2": [-9, 56, 66, 82, 88, 112, 130, 138, 141, 179, 203, 225, 262, 298, 375, 399, 457, 494, 602, 678, 2413]}, "(0, ζ, 0)": {"ζ = 0": [0, 0, 0, 28, 51, 60, 100, 102, 121, 160, 163, 173, 277, 278, 359, 417, 446, 463, 604, 709, 2412], "ζ = 1/8*": [11, 21, 25, 34, 53, 63, 97, 104, 118, 160, 164, 180, 272, 279, 359, 417, 444, 466, 606, 707, 2412], "ζ = 1/4*": [24, 28, 46, 51, 59, 70, 91, 104, 115, 159, 166, 196, 263, 278, 359, 416, 440, 471, 612, 703, 2412], "ζ = 3/8*": [29, 39, 59, 64, 69, 77, 83, 100, 113, 158, 170, 214, 250, 276, 359, 414, 438, 474, 617, 699, 2412], "ζ = 1/2": [30, 46, 63, 69, 74, 75, 84, 96, 112, 158, 171, 225, 240, 275, 359, 414, 437, 474, 619, 698, 2412]}, "(0, 0, ζ)": {"ζ = 0": [0, 0, 0, 28, 51, 60, 98, 102, 121, 151, 160, 163, 277, 278, 359, 417, 446, 463, 604, 698, 2412], "ζ = 1/8*": [3, 6, 12, 28, 51, 60, 97, 102, 121, 151, 160, 163, 277, 278, 359, 417, 446, 463, 604, 698, 2413], "ζ = 1/4*": [7, 12, 24, 27, 50, 60, 95, 103, 121, 151, 160, 163, 278, 278, 359, 417, 446, 463, 604, 698, 2413], "ζ = 3/8*": [9, 16, 26, 32, 48, 61, 92, 104, 120, 151, 160, 163, 278, 278, 359, 417, 446, 463, 604, 698, 2413], "ζ = 1/2": [10, 18, 26, 35, 48, 61, 91, 104, 120, 151, 160, 163, 278, 278, 359, 417, 446, 463, 604, 698, 2413]}}, "density_of_states": {"bin_width_cm-1": 200, "percent_of_modes": [52, 21, 13, 10, 0, 0, 0, 0, 0, 0, 0, 0, 5], "percent_imaginary": 0.2}, "mean_frequency_cm-1": null, "zero_point_energy_meV_per_atom": null, "vibrational_entropy_J_per_K_mol_atoms": null, "isochoric_heat_capacity_J_per_K_mol_atoms": null}, "ground_state": {"method": "r²SCAN+rVV10", "program": "our DFT code", "energy_above_hull_meV_per_atom": 73, "magnetic_order": "none"}, "notes_on_the_results": {"notes": ["There are imaginary modes at 4 of the 12 wavevectors that were calculated. The lowest calculated mode is 17i cm⁻¹ at q = (1/2, 1/2, 1/2). It has 74% of its kinetic energy on Sn and 24% on F. Sn moves furthest. So the crystal would probably distort at 0 K, unless zero-point motion prevents it. Heat can make such a structure stable, which harmonic phonons can't show.", "The optical frequencies at Γ are without the shift of the longitudinal modes, which takes none above the highest.", "The sums over the modes don't count as values, since they need every mode to be real. With every imaginary mode, which is 0.2% of all, taken as a real one of the same size, the sums over the zone give a mean frequency of 345 cm⁻¹, a zero-point energy of 64.2 meV per atom, and at 298 K an entropy of 30.7 and a heat capacity of 20.4 J/(K·mol of atoms). The lowest gap in the spectrum runs from 298 to 359 cm⁻¹."]}, "run_times": {"this_property": ["Our DFT code, r²SCAN+rVV10 single point, 109 runs: from 8 s (7 atoms, 128 k-points) to 31 s (14 atoms, 64 k-points) on 4 vCPUs (AMD EPYC), summing to 29 min.", "Our DFT code, r²SCAN+rVV10 single point, 44 runs (28 atoms, 32 k-points): 9 to 17 s each on 16 vCPUs, summing to 8.5 min.", "Our DFT code, r²SCAN DFPT permittivity and Born charges with their ground state (7 atoms, 96 k-points, further k-points of its own for the field's response): 8 s on 16 vCPUs (AMD EPYC).", "phonopy, phonon spectrum and thermal properties from given force constants (7 atoms): 3 s on 4 vCPUs (Intel Xeon).", "phonopy, phonon density of states from given force constants (7 atoms): 2 s on 4 vCPUs (Intel Xeon).", "phonopy, phonon dispersion from given force constants (7 atoms): 1 s on 4 vCPUs (Intel Xeon).", "Together these used 4.2 vCPU-hours."]}}